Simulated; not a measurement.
{"formula": "CsGdHgSe3", "space_group": "Cmcm", "property": "relaxed structure and ground state", "method": {"name": "HSEsol", "program": "dft", "in_general": "The crystal is relaxed with density functional theory in a plane-wave PAW code, using HSEsol, a hybrid of PBEsol with a quarter of exact exchange at short range, with spin. DFT starts from a learned potential's guess (PET-MAD or PET-OMat) where that lies near the starting structure, and from the starting structure too where the guess goes far. A few collinear magnetic orders are tried wherever a moment survives, and the relaxation keeps the starting symmetry unless such an order lowers it. All this is at 0 K, for perfectly ordered crystals, without zero-point energy, spin–orbit coupling, a Hubbard U or long-range dispersion forces. Here r²SCAN relaxes each crystal first and searches its magnetic orders. HSEsol then relaxes it again on a coarser k-mesh, and its energy is corrected to the usual mesh by the change that r²SCAN shows between the two. In HSE06, where we tested it, that leaves an error of about 2 meV per atom in an insulator, and up to 20 in a metal. Where both functionals give a crystal no moments and a gap of over 0.15 eV, and r²SCAN shows that the coarser mesh displaces its structure, that is corrected in the same way.", "caveats": ["HSEsol keeps HSE06's screening length, which HSE06's authors chose partly by its agreement with 13 solids' measured band gaps, and this crystal may have been among them."]}, "caution": "Some of these results are doubtful; see the notes after them.", "values": {"volume_Å3_per_atom": 31.07, "density_g_per_cm3": 6.48, "formation_energy_eV_per_atom": -1.427, "band_gap_eV": 2.32, "magnetic_order": "antiferromagnetic", "net_spin_moment_μB_per_formula_unit": 0.0, "largest_atomic_spin_moment_μB": 7.01}, "structure": {"cell": {"a": 4.261, "b": 15.833, "c": 11.053}, "sites": [["Cs", "4c", 0, 0.2568, 0.25], ["Gd", "4a", 0, 0, 0], ["Hg", "4c", 0, 0.5446, 0.25], ["Se", "4c", 0, 0.9386, 0.25], ["Se", "8f", 0, 0.3784, 0.5448]], "relaxed_in": "HSEsol", "starting_structure": "a measured one from the Crystallography Open Database", "before_relaxation": {"space_group": "Cmcm", "cell": {"a": 4.276, "b": 15.877, "c": 11.114}, "sites": [["Cs", "4c", 0, 0.2566, 0.25], ["Gd", "4a", 0, 0, 0], ["Hg", "4c", 0, 0.546, 0.25], ["Se", "4c", 0, 0.9392, 0.25], ["Se", "8f", 0, 0.3772, 0.544]]}}, "measured": ["Measured at 153 K: a = 4.276 Å, b = 15.877 Å and c = 11.114 Å (Mitchell et al., Inorganic Chemistry, 2003; COD 4313801). The relaxed volume is 1.2% smaller. In the measured cell, the relaxed fractional coordinates put every atom within 0.03 Å of its measured place."], "notes_on_the_results": {"notes": ["Relaxed CsGdHgSe₃: space group Cmcm, 12 atoms in the primitive cell, 31.07 Å³ per atom, 6.48 g/cm³", "Neighbours: Cs has 8 Se (2 at 3.58, 4 at 3.78 and 2 at 3.79 Å). Gd has 6 Se (4 at 2.91 and 2 at 2.93 Å) [GdSe₆ octahedron, angles 86 to 94°]. Hg has 4 Se (2 at 2.57 and 2 at 2.71 Å) [HgSe₄ tetrahedron, angles 104 to 123°]. Se1 has 2 Hg at 2.71 Å, 2 Gd at 2.93 Å and 2 Cs at 3.58 Å. Se2 has 1 Hg at 2.57 Å, 2 Gd at 2.91 Å and 3 Cs (2 at 3.78 and 1 at 3.79 Å). The shortest Gd–Hg distance is 3.56 Å and Cs–Hg 3.98 Å.", "Formation energy: −1.427 eV per atom, from bcc Cs (space group Im-3m), ferromagnetic hcp Gd (space group P6_3/mmc), solid Hg (space group R-3m) and trigonal Se (space group P3_121).", "Magnetism: antiferromagnetic, with no net moment. Spins are opposed in all of the Gd–Gd pairs at 4.26 Å and in all at 5.53 Å. The spins form alternating (112) layers, 3.3 Å apart. The pairs that Se bridges at over 140° are Gd–Se–Gd at 5.53 Å (141°), all opposed. The moments within atomic spheres, whose radii are about 0.4 of each atom's shortest bond and so grow with it, are Gd ±7.01 μB. r²SCAN searched the magnetic orders from nine collinear starts, and its best with opposed spins was then relaxed in HSEsol, as were parallel spins. In HSEsol it lies 1.0 meV per Gd below them. In r²SCAN itself, the best order with opposed spins lies 1.8 meV per Gd below parallel spins.", "r²SCAN had relaxed the crystal to 32.37 Å³ per atom.", "Band gap (HSEsol): 2.32 eV on the run's own k-mesh. The search for edges between its points didn't find this state of the orbitals again, so the gap may be smaller."], "on_the_method": {"caveats": ["The search for edges between its points didn't find this state of the orbitals again, so the gap may be smaller."]}}, "run_times": {"this_calculation": ["r²SCAN single point, 15 runs (spin-polarised): from 10 s (12 atoms, 20 k-points, light settings) to 47 s (24 atoms, 12 k-points, light settings) on 4 vCPUs, summing to 5.0 min.", "r²SCAN single point, 5 runs (spin-polarised): from 9 s to 35 s (both of those: 12 atoms, 120 k-points) on 16 vCPUs, summing to 1.9 min.", "r²SCAN relaxation (12 atoms, 24 k-points, spin-polarised, 5 steps): 9 s on 16 vCPUs (AMD EPYC).", "HSEsol single point, 3 runs (24 atoms, spin-polarised): from 8.5 min (8 k-points) to 12 min (12 k-points) on 32 vCPUs (Intel Xeon), summing to 31 min.", "HSEsol single point, 2 runs (12 atoms, 16 k-points, spin-polarised): 2.8 to 2.9 min each on 16 vCPUs (Intel Xeon).", "PBEsol+U single point, 3 runs (spin-polarised): from 11 s (24 atoms, 4 k-points) to 21 s (12 atoms, 10 k-points) on 4 vCPUs, summing to 49 s.", "HSEsol relaxation (24 atoms, 8 k-points, spin-polarised, 6 steps): 31 min on 32 vCPUs (Intel Xeon).", "HSEsol relaxation (12 atoms, 16 k-points, spin-polarised, 6 steps): 26 min on 16 vCPUs (Intel Xeon).", "r²SCAN single point with band energies, 2 runs (24 atoms, 60 k-points, spin-polarised): 20 s (bands at 5 k-points) and 2.2 min (bands at 50 k-points) on 16 vCPUs.", "HSEsol single point with band energies (24 atoms, 12 k-points, bands at 2 k-points, spin-polarised): 14 min on 32 vCPUs (Intel Xeon).", "Together these used 51 vCPU-hours."]}}